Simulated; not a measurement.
{"formula": "Ag2GaBO4", "space_group": "I-4", "property": "large polarons", "method": {"name": "r²SCAN, by Fröhlich's model and Feynman's solution of it, from the band masses, the Born charges and the vibrations at Γ", "program": "dft", "known_error": "In our tests on six simple semiconductors and halides, the electrons' coupling lay within 20% of the value that follows from measurements in five (listed by Devreese, arXiv:cond-mat/0004497) and was half of it in CuCl (whose measured phonon we took from memory), and holes, edges of d or f bands and compounds of Pb, Bi or Po weren't tested."}, "notes": ["Masses are in electron masses, at the polar phonons' energy from each band edge, and α is the Fröhlich coupling. The model leaves out short-range forces, which can trap a carrier whatever its α.", "Here k is in the reciprocal vectors of the cell that is given.", "The remaining notes are on the crystal's structure and ground state.", "r²SCAN puts Cu's and Ag's filled d levels too high, so such a compound's gap is typically 0.8 to 1.5 eV too narrow, and can close."], "caution": "Some of these results are doubtful; see the notes after them.", "structure": {"cell": {"a": 4.894, "c": 7.507}, "sites": [["Ag", "2a", 0, 0, 0], ["Ag", "2c", 0, 0.5, 0.25], ["Ga", "2b", 0, 0, 0.5], ["B", "2d", 0, 0.5, 0.75], ["O", "8g", 0.1277, 0.2842, 0.6385]], "relaxed_in": "r²SCAN", "starting_structure": "a calculated one from the Alexandria database"}, "values": {"electron_frohlich_coupling": 1.25, "electron_polaron_binding_meV": 69, "electron_polaron_mass_m_e": 0.4, "hole_frohlich_coupling": null, "hole_polaron_binding_meV": null, "hole_polaron_mass_m_e": null, "mean_longitudinal_polar_phonon_meV": 55}, "ground_state": {"method": "r²SCAN", "program": "dft", "energy_above_hull_meV_per_atom": 77, "magnetic_order": "none"}, "notes_on_the_results": {"notes": ["ε∞ is 4.51 and ε₀ is 11.1, and 1/ε∞ − 1/ε₀, as a mean over directions, is 0.132. The longitudinal polar modes that screen most lie between 19 and 118 meV. One mean stands for them only roughly.", "Electrons, at Γ: the conductivity mass is 0.32, and α uses ⟨√m⟩² = 0.32. Summed over the polar modes, α is 1.25, and with a mean phonon of 55 meV the length √(ħ/2mω) is 14.8 Å. The polaron is bound by 69.5 meV, and its mass is 0.40.", "Holes, at a point near k = (0.25, 0.66, 0): the conductivity mass is 3.4, and α uses ⟨√m⟩² = 3.5. Summed over the polar modes, α is 4.18, and with a mean phonon of 54 meV the length √(ħ/2mω) is 4.5 Å. The polaron is bound by 242 meV, and its mass is 9.5. So heavy a carrier, with so short a length, may really be a small polaron, which this model doesn't describe. None of these numbers for the holes counts as a value, since in r²SCAN another valley at a point near k = (0.45, 0.03, 0.57), or a flat stretch of the band, lies within 0.05 eV of their edge, and the model leaves that out.", "With so narrow a calculated gap, ε∞ and a light band's mass can be far off, and the polarons' values with them."]}, "run_times": {"this_property": ["r²SCAN DFPT Γ-point phonons, permittivity and Born charges with their ground state (8 atoms, 245 k-points, further k-points of its own for the field's response): 1.9 min on 4 vCPUs (Intel Xeon 6975P-C).", "r²SCAN single point with band energies, 6 runs (8 atoms, 245 k-points): from 4 s (bands at 30 k-points) to 11 s (bands at 22 k-points) on 4 vCPUs, summing to 49 s.", "Together these used 11 vCPU-minutes."]}}